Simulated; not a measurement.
{"series": "Nb through openings in monolayer 1T-PtS₂", "what_changes": "the opening", "about": "These values are gathered from the members' own records, and the series may have further members that aren't given here. A pair of members is compared in the methods that have both. The methods disagree on it if two put it in opposite orders, each by more than any stated margin, and it's otherwise too close to tell if one is within that margin. Signs are counted likewise. A percentage is null where the mean size is within the margin. Agreement between methods doesn't show that they're right.", "quantities": [{"quantity": "the barrier for one neutral atom to pass through, from where it lands on the upper face (0 where it falls into the opening; a low one can hide a deep trap, as it leaves out the energy to get away), in eV", "methods_and_checks": ["Plane-wave PAW DFT in our DFT code, on a neutral, free-standing sheet. r²SCAN+rVV10 (in TaS₂ and NbS₂, rev-vdW-DF2) relaxed the minima and paths, which the learned potential PET-MAD-S 1.6 proposed, and the other functionals are single points at its structures. The barriers are unchecked, as we found no measured one for a metal's passage through a known opening. Against related measurements, mostly on supported sheets or bulk crystals, r²SCAN+rVV10 missed two of our marks. Taking a top under the free atom's energy plus 0.3 eV as passable, it gave 4 of 5 reported outcomes (3 of them inferred with DFT's help), but not the only one that was blocked, Au at bilayer silica. For K on graphene it gave a binding 46% (0.46 eV) stronger, and a height just over 7% lower, than those on graphite, against marks of 25% and 7%. It met our marks on 6 bond lengths in graphene's holes (1.2% off on average; 4 are EXAFS fits of N-doped carbon powders) and on adatoms' sites and magnetism (5 of 6 right, but not Co's site). The search can miss a lower path or minimum. A second one, with other random starts and twice the effort, moved 5 of 58 random cases' barriers by over 0.1 eV: one down by 0.4 eV (53%), and four up by 8 to 14%. Another learned potential led DFT to a barrier over 0.1 eV lower in 2 of 27 (by 4 to 5%), and to such a deeper minimum in 1 of 28 (by 7% of its binding). Cells about twice as large moved 10 barriers by 0.05 eV on average (1.5% of their mean, but 45% of the smallest), and their binding energies by up to 7%, though the cases that depend most on the k-mesh weren't among them. In 4 cases VASP, on the same structures, differed by up to 0.02 eV in the barrier (at most 8%) and up to 0.13 eV in the binding energy (29% of that one)."], "members": [{"member": "no defect", "note": "From above the atom can stop at a height of 0.7 Å, but a way that never rises more than 0.1 eV above that leads on to a minimum that is 0.34 eV lower, in r²SCAN+rVV10 on the coarser k-mesh. So that minimum is taken as the landing.", "r²SCAN+rVV10": 2.27, "HSE06+rVV10": 2.24, "rev-vdW-DF2": 2.18, "RPBE": 2.22}, {"member": "one S vacancy in the upper face", "note": "A trap lies on the path, out of which the atom has to climb about 3.2 eV in r²SCAN+rVV10, more than the barrier from above. On the way from below the atom meets a trap, out of which it has to climb about 3.1 eV in r²SCAN+rVV10, more than the barrier from that side. In r²SCAN+rVV10 the cell's moment is 1 μB at the upper landing and 3 at the top, so the barrier assumes that the spin changes freely on the way.", "r²SCAN+rVV10": 1.15, "HSE06+rVV10": 1.34, "rev-vdW-DF2": 0.86, "RPBE": 0.6}, {"member": "two S vacancies, one in each face and as close as they can be", "note": "A trap lies on the path, out of which the atom has to climb about 2.6 eV in r²SCAN+rVV10, more than the barrier from above. The finer k-mesh moved r²SCAN+rVV10's barrier from 0.36 to 0.26 eV, so it probably depends on the cell's size too. ", "r²SCAN+rVV10": 0.26, "HSE06+rVV10": 0.36, "rev-vdW-DF2": 0.06, "RPBE": 0.07}], "agreement": {"margin": 0.1, "all methods": {"on_each_member's_sign": {"agree": 2, "disagree": 0, "too_close_to_tell": 1}, "on_each_pair's_order": {"agree": 3, "disagree": 0}}, "HSE06+rVV10 against r²SCAN+rVV10": {"on_each_member's_sign": {"agree": 3, "disagree": 0}, "on_each_pair's_order": {"agree": 3, "disagree": 0}, "mean_difference": 0.0867, "mean_absolute_difference_as_percent_of_the_mean_size": 8.7, "mean_absolute_difference_in_changes_between_members_as_percent_of_their_mean_size": 10.9}, "rev-vdW-DF2 against r²SCAN+rVV10": {"on_each_member's_sign": {"agree": 2, "disagree": 0, "too_close_to_tell": 1}, "on_each_pair's_order": {"agree": 3, "disagree": 0}, "mean_difference": -0.193, "mean_absolute_difference_as_percent_of_the_mean_size": 15.8, "mean_absolute_difference_in_changes_between_members_as_percent_of_their_mean_size": 10.0}, "RPBE against r²SCAN+rVV10": {"on_each_member's_sign": {"agree": 2, "disagree": 0, "too_close_to_tell": 1}, "on_each_pair's_order": {"agree": 3, "disagree": 0}, "mean_difference": -0.263, "mean_absolute_difference_as_percent_of_the_mean_size": 21.5, "mean_absolute_difference_in_changes_between_members_as_percent_of_their_mean_size": 24.9}}}, {"quantity": "the atom's binding energy in the deepest minimum that was found at the opening with the sheet's atoms in their places, from the free atom (positive where it binds), in eV", "methods_and_checks": ["Plane-wave PAW DFT in our DFT code, on a neutral, free-standing sheet. r²SCAN+rVV10 (in TaS₂ and NbS₂, rev-vdW-DF2) relaxed the minima and paths, which the learned potential PET-MAD-S 1.6 proposed, and the other functionals are single points at its structures. The barriers are unchecked, as we found no measured one for a metal's passage through a known opening. Against related measurements, mostly on supported sheets or bulk crystals, r²SCAN+rVV10 missed two of our marks. Taking a top under the free atom's energy plus 0.3 eV as passable, it gave 4 of 5 reported outcomes (3 of them inferred with DFT's help), but not the only one that was blocked, Au at bilayer silica. For K on graphene it gave a binding 46% (0.46 eV) stronger, and a height just over 7% lower, than those on graphite, against marks of 25% and 7%. It met our marks on 6 bond lengths in graphene's holes (1.2% off on average; 4 are EXAFS fits of N-doped carbon powders) and on adatoms' sites and magnetism (5 of 6 right, but not Co's site). The search can miss a lower path or minimum. A second one, with other random starts and twice the effort, moved 5 of 58 random cases' barriers by over 0.1 eV: one down by 0.4 eV (53%), and four up by 8 to 14%. Another learned potential led DFT to a barrier over 0.1 eV lower in 2 of 27 (by 4 to 5%), and to such a deeper minimum in 1 of 28 (by 7% of its binding). Cells about twice as large moved 10 barriers by 0.05 eV on average (1.5% of their mean, but 45% of the smallest), and their binding energies by up to 7%, though the cases that depend most on the k-mesh weren't among them. In 4 cases VASP, on the same structures, differed by up to 0.02 eV in the barrier (at most 8%) and up to 0.13 eV in the binding energy (29% of that one)."], "members": [{"member": "no defect", "note": "In its deepest minimum the guest has taken the site of one Pt, which it has pushed 1.9 Å away. That minimum still counts, as that atom keeps at least half of its bonds.", "r²SCAN+rVV10": 6.42, "HSE06+rVV10": 6.32, "rev-vdW-DF2": 6.91, "RPBE": 5.96}, {"member": "one S vacancy in the upper face", "note": "In r²SCAN+rVV10 a minimum with an atom of the sheet out of its place lies 1.54 eV deeper. In its deepest minimum the guest has taken the site of one Pt, which it has pushed 2.0 Å away. That minimum still counts, as that atom keeps at least half of its bonds.", "r²SCAN+rVV10": 6.54, "HSE06+rVV10": 6.51, "rev-vdW-DF2": 7.01, "RPBE": 6.02}, {"member": "two S vacancies, one in each face and as close as they can be", "note": "In r²SCAN+rVV10 a minimum with an atom of the sheet out of its place lies 1.5 eV deeper. In its deepest minimum the guest has taken the site of one Pt, which it has pushed 2.0 Å away. That minimum still counts, as that atom keeps at least half of its bonds. The finer k-mesh moved r²SCAN+rVV10's barrier from 0.36 to 0.26 eV, so it probably depends on the cell's size too. ", "r²SCAN+rVV10": 7.0, "HSE06+rVV10": 7.0, "rev-vdW-DF2": 7.46, "RPBE": 6.49}], "agreement": {"margin": 0.1, "all methods": {"on_each_member's_sign": {"agree": 3, "disagree": 0}, "on_each_pair's_order": {"agree": 2, "disagree": 0, "too_close_to_tell": 1}}, "HSE06+rVV10 against r²SCAN+rVV10": {"on_each_member's_sign": {"agree": 3, "disagree": 0}, "on_each_pair's_order": {"agree": 3, "disagree": 0}, "mean_difference": -0.0433, "mean_absolute_difference_as_percent_of_the_mean_size": 0.7, "mean_absolute_difference_in_changes_between_members_as_percent_of_their_mean_size": 17.2}, "rev-vdW-DF2 against r²SCAN+rVV10": {"on_each_member's_sign": {"agree": 3, "disagree": 0}, "on_each_pair's_order": {"agree": 2, "disagree": 0, "too_close_to_tell": 1}, "mean_difference": 0.473, "mean_absolute_difference_as_percent_of_the_mean_size": 7.1, "mean_absolute_difference_in_changes_between_members_as_percent_of_their_mean_size": 5.2}, "RPBE against r²SCAN+rVV10": {"on_each_member's_sign": {"agree": 3, "disagree": 0}, "on_each_pair's_order": {"agree": 2, "disagree": 0, "too_close_to_tell": 1}, "mean_difference": -0.497, "mean_absolute_difference_as_percent_of_the_mean_size": 7.5, "mean_absolute_difference_in_changes_between_members_as_percent_of_their_mean_size": 10.3}}}]}